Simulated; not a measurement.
{"formula": "YOCl", "space_group": "R-3m", "property": "effective masses", "method": {"name": "r²SCAN+rVV10 without spin–orbit coupling or phonons, as the bare bands' conductivity masses, averaged over each edge's carriers at 300 K", "program": "The DFT code and BoltzTraP2 26.3.1", "known_error": "In our tests against HSE06 with spin–orbit coupling, r²SCAN's mean masses were 8% off for the electrons of 12 semiconductors and 13% off for the holes of nine, which were mostly too light."}, "notes": ["A carrier's mass is the harmonic mean over directions.", "The distance to the next band is the least at one k-point, among the states within 0.1 eV of the edge.", "Values are capped at 50 mₑ. A heavier mass is only rough, and the interpolation's noise can make it far too light.", "Coordinates of k are in the reciprocal axes of the conventional cell.", "The remaining notes are on the crystal's structure and ground state.", "The gap in r²SCAN+rVV10 is typically 20 to 30% too narrow, by our tests."], "structure": {"cell": {"a": 3.782, "c": 27.903}, "sites": [["Y", "6c", 0, 0, 0.2178], ["O", "6c", 0, 0, 0.1364], ["Cl", "6c", 0, 0, 0.387]], "relaxed_in": "r²SCAN+rVV10", "starting_structure": "a calculated one from the Materials Project"}, "values": {"electron_mass_mₑ": 1.3, "electron_masses_by_direction_mₑ": {"in the ab plane": 0.86, "along c": "over 50"}, "electron_density_of_states_mass_mₑ": 3.9, "effective_density_of_conduction_states_at_300_K_per_cm3": 2e+20, "conduction_bottom_at": "near k = (0.33, 0.33, 0.5)", "distance_to_the_next_conduction_band_eV": 1.45, "hole_mass_mₑ": 2.7, "hole_masses_by_direction_mₑ": {"in the ab plane": 3.6, "along c": 1.8}, "hole_density_of_states_mass_mₑ": 4.0, "effective_density_of_valence_states_at_300_K_per_cm3": 2e+20, "valence_top_at": "Γ", "distance_to_the_next_valence_band_eV": 0.35}, "ground_state": {"method": "r²SCAN+rVV10", "program": "dft", "energy_above_hull_meV_per_atom": 0, "magnetic_order": "none"}, "notes_on_the_results": {"notes": ["Electrons, whose edge lies at a point near k = (0.33, 0.33, 0.5): 0.86 mₑ in the ab plane and 630 along c, with a harmonic mean of 1.29. Their density-of-states mass, with all bands and valleys, is 3.94 mₑ. At the edge's own wavevector, the next band lies 1.53 eV higher. Among the states within 0.1 eV of the edge, that vertical distance falls to about 1.45 eV."]}, "run_times": {"this_property": ["r²SCAN+rVV10 single point with band energies, 2 runs (6 atoms, 100 k-points): 5 s (bands at 1 k-point) and 9 s (bands at 66 k-points) on 4 vCPUs (AMD EPYC).", "r²SCAN+rVV10 single point with band energies, 4 runs (6 atoms, 100 k-points): from 7 s (bands at 252 k-points) to 8 s (bands at 320 k-points) on 16 vCPUs (AMD EPYC), summing to 30 s.", "BoltzTraP2, band interpolation and Boltzmann transport (6 atoms, 4 bands, 524 irreducible k-points): 9 s on 4 vCPUs (AMD EPYC).", "Together these used 9.5 vCPU-minutes."]}}